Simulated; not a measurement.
{"formula": "C18H16FNO2", "space_group": "P2_1", "property": "refractive index and optical absorption", "method": {"name": "r²SCAN+rVV10 by independent particles, moved to HSE06's gap, without excitons, local fields, phonons or spin–orbit coupling", "program": "dft", "known_error": "In our tests on three crystals of molecules or rare-gas atoms the refractive index was 6 to 9% too high, partly because their relaxed cells are denser than the measured ones."}, "notes": ["Local fields, which are strong in a molecule or a molecular ion, would lower the index most along its bonds, and can halve the birefringence, though they hardly changed a carbonate's.", "The onsets rest on HSE06's gap, which is too narrow in such crystals, and leave out excitons, which lower a real edge and so take back much of that error, or reverse it. In our two tests, that gap lay 0.3 and 0.4 eV above the measured edge of absorption.", "Coordinates of k are in the reciprocal axes of the conventional cell.", "The remaining notes are on the crystal's structure and ground state.", "In a crystal of molecules, the gap in r²SCAN+rVV10 was typically 35 to 45% narrower than by G₀W₀ in our tests."], "values": {"refractive_index_at_long_wavelengths": 1.79, "electronic_permittivity": 3.21, "refractive_index_at_589_nm": 1.86, "refractive_index_at_589_nm_by_polarisation": {"at 19° from c": 1.6, "along b": 1.86, "at 35° from a": 2.08}, "birefringence_at_long_wavelengths": 0.414, "birefringence_at_589_nm": 0.486, "abbe_number": 16, "onset_of_direct_absorption_at_1_per_μm_eV": 3.86, "onset_above_band_gap_eV": 0.01, "onset_of_direct_absorption_at_10_per_μm_eV": 3.86, "direct_absorption_at_589_nm_per_μm": 0, "efficiency_of_an_ideal_solar_cell_0.5_μm_thick_by_direct_absorption_percent": 0.1}, "structure": {"cell": {"a": 9.883, "b": 6.167, "c": 12.207, "beta": 105.52}, "sites": [["C", "2a", 0.0223, 0, 0.2126], ["C", "2a", 0.0286, 0.4165, 0.1239], ["C", "2a", 0.094, 0.7893, 0.9153], ["C", "2a", 0.0978, 0.5775, 0.8683], ["C", "2a", 0.1424, 0.1242, 0.2464], ["C", "2a", 0.1439, 0.3365, 0.2029], ["C", "2a", 0.1581, 0.145, 0.6075], ["C", "2a", 0.1662, 0.9602, 0.6728], ["C", "2a", 0.2122, 0.8638, 1], ["C", "2a", 0.2207, 0.45, 0.9066], ["C", "2a", 0.2553, 0.4618, 0.5266], ["C", "2a", 0.2749, 0.2639, 0.6003], ["C", "2a", 0.2722, 0.026, 0.3237], ["C", "2a", 0.2983, 0.8881, 0.7338], ["C", "2a", 0.3289, 0.7347, 0.0369], ["C", "2a", 0.3335, 0.5268, 0.9895], ["C", "2a", 0.4058, 0.1897, 0.6637], ["C", "2a", 0.4177, 0.0022, 0.7288], ["H", "2a", 0.0226, 0.838, 0.2473], ["H", "2a", 0.0309, 0.5782, 0.0894], ["H", "2a", 0.0712, 0.8743, 0.6746], ["H", "2a", 0.1669, 0.4406, 0.4518], ["H", "2a", 0.2085, 0.0238, 0.0362], ["H", "2a", 0.2236, 0.2903, 0.8697], ["H", "2a", 0.2374, 0.4351, 0.2312], ["H", "2a", 0.2318, 0.6044, 0.5712], ["H", "2a", 0.3075, 0.7421, 0.7847], ["H", "2a", 0.3546, 0.6512, 0.4345], ["H", "2a", 0.3951, 0.3847, 0.4346], ["H", "2a", 0.4183, 0.7923, 0.103], ["H", "2a", 0.427, 0.4278, 0.019], ["H", "2a", 0.4712, 0.5432, 0.5508], ["H", "2a", 0.5002, 0.2785, 0.6624], ["H", "2a", 0.4794, 0.4437, 0.2254], ["O", "2a", 0.2668, 0.8295, 0.3482], ["O", "2a", 0.3805, 0.1451, 0.3565], ["N", "2a", 0.3798, 0.5119, 0.4858], ["F", "2a", 0.0303, 0.2154, 0.5472]], "relaxed_in": "r²SCAN+rVV10", "starting_structure": "a measured one from the Crystallography Open Database"}, "ground_state": {"method": "r²SCAN+rVV10", "program": "dft", "energy_above_hull_meV_per_atom": 179, "magnetic_order": "none"}, "notes_on_the_results": {"notes": ["Every transition is moved up by 0.67 eV, which makes the least direct gap 3.86 eV, as in HSE06. That is also its band gap, to within 0.02 eV.", "The transition across r²SCAN+rVV10's least direct gap, at a point near k = (0.49, 0.27, −0.02), is weak: its Kane energy 2|p|²/m is 0.41 eV, as a mean over polarisations. The first transition at that point whose mean Kane energy is 1 eV or more lies 0.79 eV higher. But absorption is strong just above that gap, so the transition across the least direct gap doesn't describe the edge.", "Some polarisation reaches 1 per μm at 3.86 eV, and at 3.95 eV all of them do, a spread of 0.08 eV. The first polarisation lies along b and the last perpendicular to the ab plane, 90° apart.", "Up to 11 eV, the mean ε₂, smoothed by 0.1 eV, has peaks of 7.5 at 4.8 eV, 3.7 at 5.6 eV and 1.4 at 7.5 eV."]}, "run_times": {"this_property": ["HSE06 single point with band energies (76 atoms, 12 k-points, bands at 8 k-points): 93 s on 32 vCPUs (Intel Xeon).", "r²SCAN+rVV10 single point with independent-particle optics (76 atoms, 32 k-points, 16-point k-mesh for the optics, 290 bands, k·p interpolation between the k-points): 97 s on 16 vCPUs (Intel Xeon).", "r²SCAN+rVV10 single point with independent-particle optics (76 atoms, 32 k-points, 1 k-point for the optics, 105 empty bands): 46 s on 16 vCPUs (Intel Xeon).", "Together these used 88 vCPU-minutes."]}}